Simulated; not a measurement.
{"formula": "CsRb6KO", "space_group": "P1", "property": "electric field gradients and quadrupole couplings", "method": {"name": "r²SCAN", "program": "dft", "known_error": "In our tests on 74 crystals, 83 quadrupole couplings of various elements lay typically 10% from the measured ones, and within 25% four times in five, though small ones can be far off."}, "caution": "Some of these results are doubtful; see the notes after them.", "values": {"sites": null}, "structure": {"cell": {"a": 9.218, "b": 9.24, "c": 8.943, "alpha": 89.89, "beta": 89.81, "gamma": 59.39}, "sites": [["Cs", "1a", 0, 0, 0], ["Rb", "1a", 0.5429, 0.4874, 0.6825], ["Rb", "1a", 0.3367, 0.9078, 0.4552], ["Rb", "1a", 0.5616, 0.8768, 0.8391], ["Rb", "1a", 0.7514, 0.5156, 0.3081], ["Rb", "1a", 0.9808, 0.4864, 0.687], ["Rb", "1a", 0.7643, 0.907, 0.4594], ["K", "1a", 0.3132, 0.3894, 0.1632], ["O", "1a", 0.6559, 0.6975, 0.5737]], "relaxed_in": "r²SCAN", "starting_structure": "a calculated one from the Alexandria database"}, "ground_state": {"method": "r²SCAN", "program": "dft", "energy_above_hull_meV_per_atom": 26, "magnetic_order": "none"}, "notes_on_the_results": {"notes": ["The gradients are for atoms at rest. Vzz is the tensor's principal value of largest size, in 10²¹ V/m², and η its asymmetry. C_Q is the size of eQVzz/h, for ³⁹K, which has spin 3/2 and Q = +60.3 mb (Stone, IAEA, INDC(NDS)-0833, 2021). A site's number counts its element's sites in the structure's order. None is given as a value, since a gradient at K didn't settle.", "The gradient at K didn't settle, since its Vzz of about +0.08 changes by 0.04 on a coarser mesh of k-points.", "Vzz at other sites: Cs −0.63, Rb1 −8.31, Rb2 −8.23, Rb3 −9.26, Rb4 −8.13, Rb5 −8.29, Rb6 −8.28, O −0.19.", "At another element's site that isn't called unsure, a coarser mesh of k-points may change the gradient by up to a quarter, or by 0.04 × 10²¹ V/m² where it is small.", "The remaining notes are on the crystal's structure and ground state.", "The crystal's relaxation moved far from the starting structure."]}, "run_times": {"this_property": ["r²SCAN single point with electric field gradients, 2 runs (9 atoms): 59 s (7×7×7 k-mesh) and 1.9 min (9×9×9 k-mesh) on 16 vCPUs (Intel Xeon)."]}}